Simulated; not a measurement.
{"formula": "Pd3Cu2Au2", "space_group": "C2/m", "property": "relaxed structure and formation energy", "method": {"name": "r²SCAN", "program": "dft", "known_error": "On alloys and other crystals with few anions or none in our tests, it missed measured formation enthalpies by 0.05 eV per atom and volumes by 1.5% on average. Its competing phases and elements may have used any of our builds. Put on one zero, their energies agreed within 0.13 meV per atom in nine of ten, but about one magnetic run in fifty ended in another state."}, "notes": ["A learned potential took the relaxation's first steps, and DFT finished it. No distortion of lower symmetry was looked for, except any that an order of spins or orbitals brings, so the crystal may be unstable against one.", "The values with spin–orbit coupling rest on a further run, with no atom moved. All the others leave it out.", "The hull is built from a list of measured and predicted phases of these elements, in the same method. Most of those were relaxed by a learned potential and then loosely by DFT, which in a few left the potential's cell as it was.", "In our tests the cohesive energies of 22 transition metals missed by 0.4 eV per atom on average, and a compound carries its elements' errors in proportion.", "The states at the Fermi level are averaged over about 0.1 eV.", "A label such as Pd1 counts that element's sites, in the structure's order.", "The formation energy is relative to fcc Pd (ferromagnetic in r²SCAN, unlike the real metal; the moments lower that metal by about 10 meV per Pd atom), fcc Cu and fcc Au.", "Our list of phases has no other structure of this formula, so none was compared."], "values": {"formation_energy_eV_per_atom": -0.11, "energy_above_hull_meV_per_atom": 20, "cohesive_energy_eV_per_atom": 3.96, "band_gap_eV": 0.0, "states_at_fermi_level_per_eV_per_atom": 0.34, "unenhanced_sommerfeld_coefficient_mJ_per_K2_per_mol_of_atoms": 0.8, "density_g_per_cm3": 13.54, "volume_Å3_per_atom": 14.72, "magnetic_order": "none", "formation_energy_with_spin_orbit_eV_per_atom": -0.118, "band_gap_with_spin_orbit_eV": 0.0, "states_at_fermi_level_with_spin_orbit_per_eV_per_atom": 0.35, "dimensions_of_bonding": 3, "is_polar": false, "nearest_neighbours_Å": {"Cu–Cu": 2.65, "Cu–Au": 2.66, "Pd–Cu": 2.66}, "neighbours": {"Pd1": "2 Cu at 2.70 Å, 4 Au at 2.78 Å and 6 Pd (2 at 2.80 and 4 at 2.81 Å) [cuboctahedron]", "Pd2": "3 Cu (2 at 2.66 and 1 at 2.70 Å), 4 Au (2 at 2.76, 1 at 2.77 and 1 at 2.81 Å) and 5 Pd (1 at 2.80, 2 at 2.81 and 2 at 2.86 Å) [cuboctahedron]", "Cu": "3 Cu (1 at 2.65 and 2 at 2.88 Å), 4 Pd (2 at 2.66 and 2 at 2.70 Å) and 5 Au (3 at 2.66 and 2 at 2.82 Å) [cuboctahedron]", "Au": "5 Cu (3 at 2.66 and 2 at 2.82 Å), 1 Au at 2.73 Å and 6 Pd at 2.76 to 2.81 Å [cuboctahedron]"}, "lowest_mixture_of_other_formulas": [{"formula": "Pd3Cu2Au3", "space_group": "Immm", "share_of_atoms": 0.571, "formation_energy_eV_per_atom": -0.138, "structure_is_from": "OQMD"}, {"formula": "PdCu", "space_group": "Pm-3m", "share_of_atoms": 0.286, "formation_energy_eV_per_atom": -0.124, "structure_is_from": "the Materials Project"}, {"formula": "PdAu", "space_group": "I4_1/amd", "share_of_atoms": 0.143, "formation_energy_eV_per_atom": -0.111, "structure_is_from": "our own calculations"}], "energy_above_that_mixture_meV_per_atom": 20}, "structure": {"cell": {"a": 8.806, "b": 3.957, "c": 5.942, "beta": 95.39}, "sites": [["Pd", "2a", 0, 0, 0], ["Pd", "4i", 0.2895, 0, 0.8418], ["Cu", "4i", 0.1375, 0, 0.4261], ["Au", "4i", 0.4181, 0, 0.2937]], "relaxed_in": "r²SCAN", "before_relaxation": {"source": "a calculated one from the Alexandria database", "space_group": "C2/m", "cell": {"a": 8.89, "b": 3.985, "c": 6.068, "beta": 96.18}, "sites": [["Pd", "2a", 0, 0, 0], ["Pd", "4i", 0.2888, 0, 0.844], ["Cu", "4i", 0.139, 0, 0.4262], ["Au", "4i", 0.4199, 0, 0.2926]]}}, "notes_on_the_results": {"notes": ["No lower state came from starting with parallel spins."]}, "run_times": {"relaxation_and_ground_state": ["The learned potential PET-MAD, first guess at the structure, which DFT may not use (7 atoms): 14 s on 4 vCPUs (AMD EPYC).", "r²SCAN single point, 4 runs (7 atoms): from 9 s (100 k-points, spin-polarised) to 20 s (320 k-points, spin-polarised, light settings) on 4 vCPUs (AMD EPYC), summing to 58 s.", "r²SCAN single point (7 atoms, 972 k-points): 8 s on 16 vCPUs (AMD EPYC).", "r²SCAN relaxation (7 atoms, 400 k-points, 7 steps): 12 s on 16 vCPUs (AMD EPYC).", "r²SCAN single point with band energies (7 atoms, 480 k-points, bands at 543 k-points): 17 s on 16 vCPUs (AMD EPYC).", "r²SCAN single point with density of states (7 atoms, 240 k-points, 1,920-point k-mesh for the density of states): 10 s on 16 vCPUs (AMD EPYC).", "r²SCAN+SOC single point with density of states (7 atoms, 240 k-points, 1,920-point k-mesh for the density of states): 19 s on 16 vCPUs (AMD EPYC).", "Together these used 22 vCPU-minutes."]}}